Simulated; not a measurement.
{"series": "XPS lines: P in place of the Si on the dangling bonds in a stack of HfO₂ on Si(001)", "what_changes": "the site. The atom with the hole differs too, as each member says", "about": "These values are gathered from the members' own records, and the series may have further members that aren't given here. A pair of members is compared in the methods that have both. The methods disagree on it if two put it in opposite orders, each by more than any stated margin, and it's otherwise too close to tell if one is within that margin. Signs are counted likewise. A percentage is null where the mean size is within the margin. Agreement between methods doesn't show that they're right.", "quantities": [{"quantity": "the change that the defect makes in an atom's O 1s binding energy, in eV, with the defect in charge 0", "methods_and_checks": ["XPS binding energies by ΔSCF in VASP 6.6.1, with plane waves to 420 eV and PAW potentials, in the screened hybrid HSE06, the meta-GGA r²SCAN and the GGA PBEsol, each self-consistent. A binding energy is the total energy with one core electron taken from one atom, less the ground state's, with the atoms held. The valence electrons relax about the hole. The hole is spherical and has no spin, and the other core electrons are frozen, so there are no multiplets, spin–orbit splittings, satellites or widths. The structures were relaxed beforehand in our DFT code's HSE06. The runs have the one k-point (¼, ¼, ¼). The electron leaves the cell, and the hole's periodic images are removed by this study's own solution of Komsa and Pasquarello's model, with the layers' calculated optical permittivities. That leaves a lone hole at its nearest interface, with the thick layer on each side going on for ever, and with any layer of under 8.5 Å between them as it is. No layer has free carriers. The defect has the lowest form that a search found near its site, from starts that were built by rule or proposed by learned potentials. It's named as it was built, and its bonds show what it became. Only a few of the added and near atoms have a hole. Most near ones were picked for a bond to an added atom or for the largest change of their potential in our DFT code, so they aren't typical. Each charge has the spin that a search for lower electronic states found in our DFT code, and keeps it with the hole. Of the charges that stayed at the defect, those given are up to three that HSE06 has lowest as the Fermi level crosses the gap of Si, with the one at its top, and the neutral one of a bare O vacancy. None under −4 was tried, and those over +4 only for some impurities and added protons. The defect's own images are removed by that model too, with static permittivities, and its cell is lined up with the clean stack at the far atoms. Each binding energy is calculated as a difference from the same line in a gas, and put on an absolute scale by the measured O 1s at 539.9 eV in H₂O (as given in Huang, J. Chem. Theory Comput., 20, 7990, 2024). A shift uses no measured value. The valence edge of Si is its bulk's, at the layer's middle in the clean stack, in each functional's own bands, and a crystal's includes spin–orbit coupling. Its distance from this cell's last filled level is our DFT code's, with r²SCAN's for PBEsol. A measurement from the Fermi level is higher by that level's height over the edge. Against measurements, this study's HSE06 values (r²SCAN's at metals) were off on average by 0.32 eV (28.4%) in 55 shifts of atoms at interfaces or defects (with the right sign in 50 of the 51 of 0.3 eV or more), 0.33 eV (12.1%) in 16 shifts between layers (with the right sign in 16 of the 16 of 0.3 eV or more) and 0.42 eV (42% of a typical shift of 1 eV) in 38 lines counted from another element's or from a metal's Fermi level. Our marks are 25% with nine right signs in ten for each of the first two groups, and 0.5 eV for the third. By those, the first misses. Without GeO₂'s values, whose miss led us to change Ge's PAW file, the first group was 0.29 eV (26.6%) off, and the first misses. 49 more measured values have no calculated one. A measured peak's assignment to a bonding is itself often inferred, and some were measured on another shell, as Ga's and Ge's 3d. Of the shifts in the first two groups, O's 12 were 0.50 eV (32.1%) off. As a test of the frozen core, HSE06's shifts between gas molecules were set against all-electron ΔSCF in PySCF: O 1s was, on average over 15 shifts, 0.02 eV (1%) off. Each value is one atom's, in one small model, and atoms of one bonding differ by a few tenths of an eV in a glass. The core is frozen but for the hole."], "members": [{"member": "a dangling bond on Si, backed by three Si, with P in place of the Si (built at H111 and Si100), 0.5 Å into the Si from interface 1: O192, 3.4 Å from the defect's centre, with bonds to three Hf", "HSE06": -0.02, "r²SCAN": -0.01, "PBEsol": -0.02}, {"member": "a dangling bond on Si, backed by two Si and one O, with P in place of the Si (built at H113 and Si102), 0.4 Å into the Si from interface 1: O107, bonded to the added P, with bonds to one P and one Si", "HSE06": 0.12, "r²SCAN": 0.12, "PBEsol": 0.13}], "agreement": {"margin": 0.1, "all methods": {"on_each_member's_sign": {"agree": 1, "disagree": 0, "too_close_to_tell": 1}, "on_each_pair's_order": {"agree": 1, "disagree": 0}}, "r²SCAN against HSE06": {"on_each_member's_sign": {"agree": 1, "disagree": 0, "too_close_to_tell": 1}, "on_each_pair's_order": {"agree": 1, "disagree": 0}, "mean_difference": 0.005, "mean_absolute_difference_as_percent_of_the_mean_size": null, "mean_absolute_difference_in_changes_between_members_as_percent_of_their_mean_size": 7.1}, "PBEsol against HSE06": {"on_each_member's_sign": {"agree": 1, "disagree": 0, "too_close_to_tell": 1}, "on_each_pair's_order": {"agree": 1, "disagree": 0}, "mean_difference": 0.005, "mean_absolute_difference_as_percent_of_the_mean_size": null, "mean_absolute_difference_in_changes_between_members_as_percent_of_their_mean_size": 7.1}}}, {"quantity": "the added atom's P 2p₃/₂ binding energy from the valence edge of Si, in eV, with the defect in charge 0", "methods_and_checks": ["XPS binding energies by ΔSCF in VASP 6.6.1, with plane waves to 420 eV and PAW potentials, in the screened hybrid HSE06, the meta-GGA r²SCAN and the GGA PBEsol, each self-consistent. A binding energy is the total energy with one core electron taken from one atom, less the ground state's, with the atoms held. The valence electrons relax about the hole. The hole is spherical and has no spin, and the other core electrons are frozen, so there are no multiplets, spin–orbit splittings, satellites or widths. The structures were relaxed beforehand in our DFT code's HSE06. The runs have the one k-point (¼, ¼, ¼). The electron leaves the cell, and the hole's periodic images are removed by this study's own solution of Komsa and Pasquarello's model, with the layers' calculated optical permittivities. That leaves a lone hole at its nearest interface, with the thick layer on each side going on for ever, and with any layer of under 8.5 Å between them as it is. No layer has free carriers. The defect has the lowest form that a search found near its site, from starts that were built by rule or proposed by learned potentials. It's named as it was built, and its bonds show what it became. Only a few of the added and near atoms have a hole. Most near ones were picked for a bond to an added atom or for the largest change of their potential in our DFT code, so they aren't typical. Each charge has the spin that a search for lower electronic states found in our DFT code, and keeps it with the hole. Of the charges that stayed at the defect, those given are up to three that HSE06 has lowest as the Fermi level crosses the gap of Si, with the one at its top, and the neutral one of a bare O vacancy. None under −4 was tried, and those over +4 only for some impurities and added protons. The defect's own images are removed by that model too, with static permittivities, and its cell is lined up with the clean stack at the far atoms. Each binding energy is calculated as a difference from the same line in a gas, and put on an absolute scale by the measured P 2p₃/₂ at 136.87 eV in PH₃ (as given in Perry, J. Am. Chem. Soc., 97, 4899, 1975, on an old scale that is probably about 0.2 eV low). A shift uses no measured value. The valence edge of Si is its bulk's, at the layer's middle in the clean stack, in each functional's own bands, and a crystal's includes spin–orbit coupling. Its distance from this cell's last filled level is our DFT code's, with r²SCAN's for PBEsol. A measurement from the Fermi level is higher by that level's height over the edge. Against measurements, this study's HSE06 values (r²SCAN's at metals) were off on average by 0.32 eV (28.4%) in 55 shifts of atoms at interfaces or defects (with the right sign in 50 of the 51 of 0.3 eV or more), 0.33 eV (12.1%) in 16 shifts between layers (with the right sign in 16 of the 16 of 0.3 eV or more) and 0.42 eV (42% of a typical shift of 1 eV) in 38 lines counted from another element's or from a metal's Fermi level. Our marks are 25% with nine right signs in ten for each of the first two groups, and 0.5 eV for the third. By those, the first misses. Without GeO₂'s values, whose miss led us to change Ge's PAW file, the first group was 0.29 eV (26.6%) off, and the first misses. 49 more measured values have no calculated one. A measured peak's assignment to a bonding is itself often inferred, and some were measured on another shell, as Ga's and Ge's 3d. As a test of the frozen core, HSE06's shifts between gas molecules were set against all-electron ΔSCF in PySCF: P 2p was, on average over 2 shifts, 0.44 eV (8%) too large. Each value is one atom's, in one small model, and atoms of one bonding differ by a few tenths of an eV in a glass. The core is frozen but for the hole."], "members": [{"member": "a dangling bond on Si, backed by three Si, with P in place of the Si (built at H111 and Si100), 0.5 Å into the Si from interface 1: P238, added, with bonds to three Si", "HSE06": 128.33, "r²SCAN": 128.5, "PBEsol": 128.77}, {"member": "a dangling bond on Si, backed by two Si and one O, with P in place of the Si (built at H113 and Si102), 0.4 Å into the Si from interface 1: P238, added, with bonds to two Si and one O", "HSE06": 129.76, "r²SCAN": 129.93, "PBEsol": 130.07}], "agreement": {"margin": 0.1, "all methods": {"on_each_member's_sign": {"agree": 2, "disagree": 0}, "on_each_pair's_order": {"agree": 1, "disagree": 0}}, "r²SCAN against HSE06": {"on_each_member's_sign": {"agree": 2, "disagree": 0}, "on_each_pair's_order": {"agree": 1, "disagree": 0}, "mean_difference": 0.17, "mean_absolute_difference_as_percent_of_the_mean_size": 0.1, "mean_absolute_difference_in_changes_between_members_as_percent_of_their_mean_size": 0.0}, "PBEsol against HSE06": {"on_each_member's_sign": {"agree": 2, "disagree": 0}, "on_each_pair's_order": {"agree": 1, "disagree": 0}, "mean_difference": 0.375, "mean_absolute_difference_as_percent_of_the_mean_size": 0.3, "mean_absolute_difference_in_changes_between_members_as_percent_of_their_mean_size": 9.1}}}, {"quantity": "the change that the defect makes in an atom's Si 2p binding energy, in eV, with the defect in charge 0", "methods_and_checks": ["XPS binding energies by ΔSCF in VASP 6.6.1, with plane waves to 420 eV and PAW potentials, in the screened hybrid HSE06, the meta-GGA r²SCAN and the GGA PBEsol, each self-consistent. A binding energy is the total energy with one core electron taken from one atom, less the ground state's, with the atoms held. The valence electrons relax about the hole. The hole is spherical and has no spin, and the other core electrons are frozen, so there are no multiplets, spin–orbit splittings, satellites or widths. The structures were relaxed beforehand in our DFT code's HSE06. The runs have the one k-point (¼, ¼, ¼). The electron leaves the cell, and the hole's periodic images are removed by this study's own solution of Komsa and Pasquarello's model, with the layers' calculated optical permittivities. That leaves a lone hole at its nearest interface, with the thick layer on each side going on for ever, and with any layer of under 8.5 Å between them as it is. No layer has free carriers. The defect has the lowest form that a search found near its site, from starts that were built by rule or proposed by learned potentials. It's named as it was built, and its bonds show what it became. Only a few of the added and near atoms have a hole. Most near ones were picked for a bond to an added atom or for the largest change of their potential in our DFT code, so they aren't typical. Each charge has the spin that a search for lower electronic states found in our DFT code, and keeps it with the hole. Of the charges that stayed at the defect, those given are up to three that HSE06 has lowest as the Fermi level crosses the gap of Si, with the one at its top, and the neutral one of a bare O vacancy. None under −4 was tried, and those over +4 only for some impurities and added protons. The defect's own images are removed by that model too, with static permittivities, and its cell is lined up with the clean stack at the far atoms. Each binding energy is calculated as a difference from the same line in a gas, and put on an absolute scale by the measured Si 2p at 107.3 eV in SiH₄ (as given in Ozaki, arXiv:1607.05544, 2016). A shift uses no measured value. The valence edge of Si is its bulk's, at the layer's middle in the clean stack, in each functional's own bands, and a crystal's includes spin–orbit coupling. Its distance from this cell's last filled level is our DFT code's, with r²SCAN's for PBEsol. A measurement from the Fermi level is higher by that level's height over the edge. Against measurements, this study's HSE06 values (r²SCAN's at metals) were off on average by 0.32 eV (28.4%) in 55 shifts of atoms at interfaces or defects (with the right sign in 50 of the 51 of 0.3 eV or more), 0.33 eV (12.1%) in 16 shifts between layers (with the right sign in 16 of the 16 of 0.3 eV or more) and 0.42 eV (42% of a typical shift of 1 eV) in 38 lines counted from another element's or from a metal's Fermi level. Our marks are 25% with nine right signs in ten for each of the first two groups, and 0.5 eV for the third. By those, the first misses. Without GeO₂'s values, whose miss led us to change Ge's PAW file, the first group was 0.29 eV (26.6%) off, and the first misses. 49 more measured values have no calculated one. A measured peak's assignment to a bonding is itself often inferred, and some were measured on another shell, as Ga's and Ge's 3d. Of the shifts in the first two groups, Si's 36 were 0.20 eV (10.8%) off. As a test of the frozen core, HSE06's shifts between gas molecules were set against all-electron ΔSCF in PySCF: Si 2p was, on average over 5 shifts, 0.26 eV (12%) too large. Each value is one atom's, in one small model, and atoms of one bonding differ by a few tenths of an eV in a glass. The core is frozen but for the hole."], "members": [{"member": "a dangling bond on Si, backed by three Si, with P in place of the Si (built at H111 and Si100), 0.5 Å into the Si from interface 1: Si91, bonded to the added P, with bonds to three Si and one P", "HSE06": 0.39, "r²SCAN": 0.39, "PBEsol": 0.35}, {"member": "a dangling bond on Si, backed by two Si and one O, with P in place of the Si (built at H113 and Si102), 0.4 Å into the Si from interface 1: Si93, bonded to the added P, with bonds to three Si and one P", "HSE06": 0.28, "r²SCAN": 0.27, "PBEsol": 0.24}], "agreement": {"margin": 0.1, "all methods": {"on_each_member's_sign": {"agree": 2, "disagree": 0}, "on_each_pair's_order": {"agree": 1, "disagree": 0}}, "r²SCAN against HSE06": {"on_each_member's_sign": {"agree": 2, "disagree": 0}, "on_each_pair's_order": {"agree": 1, "disagree": 0}, "mean_difference": -0.005, "mean_absolute_difference_as_percent_of_the_mean_size": 1.5, "mean_absolute_difference_in_changes_between_members_as_percent_of_their_mean_size": 9.1}, "PBEsol against HSE06": {"on_each_member's_sign": {"agree": 2, "disagree": 0}, "on_each_pair's_order": {"agree": 1, "disagree": 0}, "mean_difference": -0.04, "mean_absolute_difference_as_percent_of_the_mean_size": 11.9, "mean_absolute_difference_in_changes_between_members_as_percent_of_their_mean_size": 0.0}}}]}